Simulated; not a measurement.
{"formula": "Ni3Cu2", "space_group": "R-3m", "property": "optical response and colour of a metal", "method": {"name": "r²SCAN", "program": "dft", "known_error": "In our tests on 21 metals, its reflectance near 633 nm missed the measured one by 4 percentage points in the median, but by 19 to 28 in copper, TiN and AuAl₂, and in an earlier test by 38 in VN."}, "notes": ["The spectrum is that of independent particles, without local fields or spin–orbit coupling. The free electrons' damping isn't calculated, but taken as 0.1 eV. The transitions between bands are smeared by 0.1 eV, and their lifetimes, which would smooth peaks and dips, are left out.", "A reflectance is a flat surface's at normal incidence, and the colour is that of its mirror reflection in daylight. They and ε are means over polarisations. The film is free-standing and has that mean ε, and the sunlight is AM1.5G. The sphere is far smaller than the wavelength, and a value for a range is a mean over photon energy.", "r²SCAN puts the filled d bands of Cu too high, so any transitions from them begin too low, in a true metal by some tenths of an eV. These are the figures of the magnetic order that is given, and can change much with that order. The plasma energy and colour can be far off if the moments are false.", "The lowest plasmon is taken as the first energy at which ε₁ rises through zero with an ε₂ under 2, or under 5 if that zero is sharp. The strongest peak of energy loss can lie far higher. Over 8 eV ε₁ often grazes zero, so the plasmon can be many eV wide, and another zero could have counted. Its energy hasn't been tested against measurement.", "The remaining notes are on the crystal's structure and ground state.", "r²SCAN can give a metal moments that are too large, or that the real one lacks, and can choose the wrong order."], "caution": "The crystal's structure or ground state is in some doubt; see the notes after the results.", "structure": {"cell": {"a": 2.483, "c": 30.483}, "sites": [["Ni", "3a", 0, 0, 0], ["Ni", "6c", 0, 0, 0.3984], ["Cu", "6c", 0, 0, 0.2009]], "relaxed_in": "r²SCAN", "starting_structure": "a calculated one from the Alexandria database"}, "values": {"unscreened_plasma_energy_of_free_electrons_eV": 5.39, "least_unscreened_plasma_energy_over_polarisations_eV": 4.17, "polarisation_of_plasmon_and_onset": "across c", "lowest_plasmon_eV": 10.99, "interband_onset_eV": null, "reflectance_percent": {"450 nm": 65, "550 nm": 67, "633 nm": 70, "650 nm": 71}, "permittivity_at_633_nm": {"ε1": -14, "ε2": 19}, "interband_ε2": {"0.5 eV": 114, "0.75 eV": 62, "1 eV": 44, "1.25 eV": 34, "1.5 eV": 25, "2 eV": 18, "3 eV": 9.6, "5 eV": 3.9}, "plasmonic_quality_−ε1/ε2_at_633_nm": 0.77, "colour_CIELAB": {"L*": 86, "a*": 1, "b*": 3, "C*": 3}, "sunlight_absorbed_by_an_opaque_piece_percent": 27, "daylight_through_a_10_nm_film_percent": 23, "width_of_hyperbolic_range_eV": 0.0, "absorption_of_a_small_sphere_in_water_um2_per_um3": {"400 to 700 nm": 16, "700 to 1350 nm": 3.3}, "mean_interband_ε2_from_800_to_2500_nm": 50}, "ground_state": {"method": "r²SCAN", "program": "dft", "energy_above_hull_meV_per_atom": 20, "magnetic_order": "antiferromagnetic", "kind_of_order_is_decided_in_this_method": false}, "notes_on_the_results": {"notes": ["The free electrons' plasma energy is 5.39 eV (5.9 across c and 4.2 along c). The plasmon is given for light polarised across c, where the crystal conducts best. That polarisation's ε₁ first rises through zero at 4.94 eV, but with an ε₂ of 3.9 that is too damped to count as a plasmon. With such a loss a zero counts only if its width is under a fifth of its energy, and this one's width is 1.29 eV. The lowest zero that is sharp, or has little loss, is the plasmon at 10.99 eV.", "Up to 8 eV, the mean ε₂ of the transitions between bands has a local peak of 7.9 at 5.6 eV. For light polarised across c, the ε₂ of the transitions between bands is already over 1 at 0.3 eV, the lowest energy that is looked at, so no onset is given. A clear window, in which it stays under 1 just above the plasmon, is looked for only where the plasmon lies under 5 eV.", "At 633 nm, depending on the polarisation, it reflects 69% across c and 74% along c, a contrast of 5 points.", "Between 0.5 and 5 eV, a small sphere of it in water absorbs with its most prominent peak at 4.54 eV, where its cross-section for each volume is 102 μm² per μm³ and ε is −2.0 + 4.2i. The sphere's plasmon needs ε₁ near −3.5 and a small ε₂.", "The remaining notes are on the crystal's structure and ground state.", "The magnetic order is undecided, since the lowest states are too close to rank with confidence."]}, "run_times": {"this_property": ["r²SCAN single point with independent-particle optics (10 atoms, 800 k-points, 67 empty bands, spin-polarised): 29 min on 16 vCPUs (AMD EPYC)."]}}